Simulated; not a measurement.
{"formula": "Y4C7", "space_group": "P2_1/c", "property": "surface energy and work function", "of": {"face": "(0 0 1)", "termination": "Y, with Y at 0.62 Å beneath it as cut"}, "method": {"name": "r²SCAN on a slab", "program": "dft", "known_error": "In our r²SCAN tests, work functions were 0.2 eV too low on average and up to 0.7 (37 faces of 16 crystals), and five elements' mean surface energies within 21% of measurement; compounds' are untested."}, "notes": ["The surface stress is rough: in our test on one face of a metal, it went from 0.8 to 1.9 N/m with the mesh and the thickness.", "The cut isn't flat, but goes round some atoms.", "The slab is bare and stoichiometric. A learned potential (PET-OMat) chose its cut and starting positions, from which r²SCAN relaxed it. A reconstruction may have been missed, and no other thickness was tried."], "caution": "The crystal's structure or ground state is in some doubt; see the notes after the results.", "values": {"surface_energy_J_per_m2": 1.74, "work_function_eV": 3.51, "tensile_surface_stress_averaged_over_directions_N_per_m": -0.9, "outer_atoms_move_out_from_slab_middle_A": {"Y": -0.21}}, "structure": {"cell": {"a": 3.713, "b": 13.709, "c": 6.472, "beta": 104.62}, "sites": [["Y", "4e", 0.0544, 0.1632, 0.1604], ["Y", "4e", 0.3676, 0.0553, 0.7397], ["C", "2a", 0, 0, 0], ["C", "4e", 0.2665, 0.6048, 0.0495], ["C", "4e", 0.3803, 0.6964, 0.0472], ["C", "4e", 0.4676, 0.2162, 0.9239]], "relaxed_in": "r²SCAN", "starting_structure": "a calculated one from the Materials Project", "slab": {"atoms": 44, "thickness_A": 12.5, "surface_cell": {"a": 3.71, "b": 13.71, "gamma": 90.0}}}, "ground_state": {"method": "r²SCAN", "program": "dft", "energy_above_hull_meV_per_atom": 0, "magnetic_order": "none"}, "notes_on_the_results": {"notes": ["The cut breaks 31.4 Y–C (2.49 to 2.85 Å) bonds per nm², besides 3.9 Y–C (2.99 Å) contacts, for the two new faces together.", "The remaining notes are on the crystal's structure and ground state.", "The ground state's bands, in r²SCAN, touch or overlap only slightly, and that functional can close a real gap."]}, "run_times": {"this_property": ["The learned potential PET-OMat, first guess at the structure, which DFT may not use (22 atoms): 14 s on 4 vCPUs (AMD EPYC).", "The learned potential PET-OMat, screening and relaxations of candidate slabs, 3 runs (at most 112 atoms): from 91 s (1 face) to 6.3 min (14 faces) on 16 vCPUs, summing to 11 min.", "r²SCAN relaxation in a fixed cell, 4 runs (cell with vacuum): from 4.8 min (22 atoms, 60 k-points, 7 steps) to 9.6 min (44 atoms, 30 k-points, 9 steps) on 16 vCPUs, summing to 27 min.", "r²SCAN single point, 8 runs: from 20 s (22 atoms, 660 k-points) to 4.3 min (88 atoms, 28 k-points, cell with vacuum) on 16 vCPUs, summing to 14 min.", "Together these used 14 vCPU-hours.", "These runs were for 4 cuts of its faces together."]}}